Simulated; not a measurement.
{"formula": "CuGa2O(SeO3)3", "space_group": "Pmna", "property": "magnetic ground state among collinear orders", "method": {"name": "r²SCAN+U (U = 3 eV on Cu)", "program": "dft", "known_error": "It can choose the wrong order, or give one to a crystal that really has none, and on three antiferromagnets of divalent Cu in our tests, r²SCAN with a U made the strongest coupling 1.3 to 1.9 times the measured one. Its competing phases and elements may have used one too. Put on one zero, their energies agreed within 0.13 meV per atom in nine of ten, but about one magnetic run in fifty ended in another state."}, "notes": ["The moments are spins alone, and a site's is that within a sphere whose radius is about 0.4 of its atom's shortest bond.", "A label such as O1 counts that element's sites, in the structure's order.", "In our tests on ten oxides and oxychlorides of divalent Cu, the gap in r²SCAN with a U missed measured ones by 0.4 eV on average, and was from 1.0 too narrow to 0.4 too wide."], "caution": "Some of these results are doubtful; see the notes after them.", "structure": {"cell": {"a": 6.598, "b": 9.749, "c": 13.109}, "sites": [["Cu", "4g", 0.25, 0.1677, 0.25], ["Ga", "4g", 0.25, 0.7215, 0.25], ["Ga", "4h", 0, 0.4935, 0.624], ["Se", "4h", 0, 0.0513, 0.8793], ["Se", "4h", 0, 0.1955, 0.4687], ["Se", "4h", 0, 0.4233, 0.1324], ["O", "4h", 0, 0.0482, 0.2294], ["O", "4h", 0, 0.3685, 0.2585], ["O", "4h", 0, 0.3337, 0.7034], ["O", "4h", 0, 0.3757, 0.4846], ["O", "8i", 0.1979, 0.4639, 0.8682], ["O", "8i", 0.2014, 0.1558, 0.8589], ["O", "8i", 0.2076, 0.1777, 0.394]], "relaxed_in": "r²SCAN+U (U = 3 eV on Cu)", "starting_structure": "a measured one from the Crystallography Open Database"}, "values": {"magnetic_order": "antiferromagnetic", "kind_of_order_is_decided_in_this_method": false, "net_moment_μB_per_formula_unit": 0.0, "site_moments_μB": {"Cu": [0.72, -0.72], "O1": [0.07, -0.07], "O7": [0.05, -0.05]}, "list_of_orders": [{"order": "the ground state's order (spins opposed in none of the Cu–Cu pairs at 3.30 Å, all at 7.32 Å and all at 9.22 Å)", "energy_meV_per_magnetic_atom": -0.1}, {"order": "spins opposed in none of the Cu–Cu pairs at 3.30 Å, all at 7.32 Å and none at 9.22 Å", "energy_meV_per_magnetic_atom": -0.1}, {"order": "spins opposed in none of the Cu–Cu pairs at 3.30 Å, half at 7.32 Å and half at 9.22 Å", "energy_meV_per_magnetic_atom": -0.1}, {"order": "spins opposed in none of the Cu–Cu pairs at 3.30 Å, none at 7.32 Å and all at 9.22 Å", "energy_meV_per_magnetic_atom": 0.0}, {"order": "parallel spins", "energy_meV_per_magnetic_atom": 0}, {"order": "spins opposed in all of the Cu–Cu pairs at 3.30 Å, none at 7.32 Å and all at 9.22 Å", "energy_meV_per_magnetic_atom": 2.1}]}, "ground_state": {"method": "r²SCAN+U", "program": "dft", "energy_above_hull_meV_per_atom": 10}, "notes_on_the_results": {"notes": ["By their coarse meshes of k-points, the list's energies can be several meV off.", "The crystal's relaxation moved far from the starting structure.", "The magnetic order is undecided, since the lowest states are too close to rank with confidence. One of them has a net moment of 1.0 μB per formula unit, and the values are for another. Spins are parallel out to 6.60 Å, and opposed in all of the Cu–Cu pairs at 7.32 Å and in all at 8.03 Å. The spins form alternating (001) layers, 6.6 Å apart.", "This is the lowest state found from 17 collinear starts. The list's distances and energies, per Cu, are from rougher runs with fewer k-points, on the structure relaxed from parallel spins. With the full k-points, and relaxed only where that promised a gain, this state lies 0.1 meV per Cu below parallel spins. Relaxing this order promised next to no gain, so its structure is the one to which the parallel start relaxed. The gap depends on the order: in r²SCAN+U and on the same k-points, another state, with a net moment of 1.0 μB per formula unit, has a gap that is 0.06 eV narrower. In the rougher runs, an opposed order at +2.1 meV per Cu has a gap in r²SCAN+U that is 0.12 eV wider than parallel spins'. The list leaves out further states, from +1.0 up.", "The electrons with a U may settle in several states, and this is the lowest that a search found in this cell."]}}